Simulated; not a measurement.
{"formula": "Mg5Ni6In", "space_group": "Cmmm", "property": "magnetic ground state among collinear orders", "method": {"name": "r²SCAN", "program": "dft", "known_error": "On metals of V to Ni other than oxides and halides in our tests, it told rightly whether a magnet has a net moment or is an antiferromagnet in 82 of 96, made strong magnets' net moments 14% too large on average, and gave moments to 13 of 22 that have no magnetic order. Its competing phases and elements may have used any of our builds. Put on one zero, their energies agreed within 0.13 meV per atom in nine of ten, but about one magnetic run in fifty ended in another state."}, "notes": ["The moments are spins alone, and a site's is that within a sphere whose radius is about 0.4 of its atom's shortest bond.", "A label such as Ni1 counts that element's sites, in the structure's order.", "The polarisation is averaged over about 0.1 eV.", "Moments that are too large can reverse the polarisation's sign, as they do in iron.", "In our tests r²SCAN made most magnetic metals' net moments too large, a few by over half. A weak moment can be several times too large, and even a large one may not be real."], "caution": "Some of these results are doubtful; see the notes after them.", "structure": {"cell": {"a": 4.289, "b": 12.874, "c": 6.069}, "sites": [["Mg", "2a", 0, 0, 0], ["Mg", "4i", 0, 0.3326, 0], ["Mg", "4j", 0, 0.3322, 0.5], ["Ni", "4l", 0, 0.5, 0.2466], ["Ni", "8n", 0, 0.1672, 0.2493], ["In", "2d", 0, 0, 0.5]], "relaxed_in": "r²SCAN", "starting_structure": "a calculated one from the Alexandria database"}, "values": {"magnetic_order": "ferromagnetic", "kind_of_order_is_decided_in_this_method": true, "net_moment_μB_per_formula_unit": 1.75, "magnetisation_T": 0.12, "site_moments_μB": {"Ni1": 0.33, "Ni2": 0.36}, "spin_polarisation_at_fermi_level_percent": 11, "list_of_orders": [{"order": "parallel spins", "energy_meV_per_magnetic_atom": 0}, {"order": "no moments", "energy_meV_per_magnetic_atom": 7.0}, {"order": "spins opposed in all of the Ni1–Ni1 pairs at 2.99 Å (0.2 μB on Ni)", "energy_meV_per_magnetic_atom": 7.1}]}, "ground_state": {"method": "r²SCAN", "program": "dft", "energy_above_hull_meV_per_atom": 48}, "notes_on_the_results": {"notes": ["By their coarse meshes of k-points, the list's energies can be several meV off.", "The crystal's relaxation began in space group P2/m with 12 atoms in the primitive cell, and ended within 0.03 Å of the higher symmetry of space group Cmmm.", "DFT often gives a metal weak moments that the real one lacks, so this one's may not be real.", "This is the lowest state found from 25 collinear starts. The list's distances and energies, per Ni, are from rougher runs with fewer k-points, on the structure relaxed from parallel spins. With the two compared states relaxed and with the full k-points, the best other state lies 9.8 meV per Ni higher. An order that turns over less often, as with two layers up and two down, or unevenly, as with one spin in four, lies closer to parallel spins, at +6.0 meV per Ni with the full k-points, but isn't counted as the best other state."]}}